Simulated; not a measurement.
{"formula": "BiMo2S2", "space_group": "P2_1/m", "property": "optical response and colour of a metal", "method": {"name": "r²SCAN", "program": "dft", "known_error": "In our tests on 21 metals, its reflectance near 633 nm missed the measured one by 4 percentage points in the median, but by 19 to 28 in copper, TiN and AuAl₂, and in an earlier test by 38 in VN."}, "notes": ["The spectrum is that of independent particles, without local fields or spin–orbit coupling. The free electrons' damping isn't calculated, but taken as 0.1 eV. The transitions between bands are smeared by 0.1 eV, and their lifetimes, which would smooth peaks and dips, are left out.", "A reflectance is a flat surface's at normal incidence, and the colour is that of its mirror reflection in daylight. They and ε are means over polarisations. The film is free-standing and has that mean ε, and the sunlight is AM1.5G. The sphere is far smaller than the wavelength, and a value for a range is a mean over photon energy.", "The lowest plasmon is taken as the first energy at which ε₁ rises through zero with an ε₂ under 2, or under 5 if that zero is sharp. The strongest peak of energy loss can lie far higher. Over 8 eV ε₁ often grazes zero, so the plasmon can be many eV wide, and another zero could have counted. Its energy hasn't been tested against measurement."], "structure": {"cell": {"a": 6.658, "b": 3.238, "c": 9.88, "beta": 108.23}, "sites": [["Bi", "2e", 0.0153, 0.25, 0.1679], ["Mo", "2e", 0.1011, 0.25, 0.6101], ["Mo", "2e", 0.3461, 0.25, 0.0213], ["S", "2e", 0.4592, 0.25, 0.8173], ["S", "2e", 0.7345, 0.25, 0.4943]], "relaxed_in": "r²SCAN", "starting_structure": "a calculated one from the Alexandria database"}, "values": {"unscreened_plasma_energy_of_free_electrons_eV": 2.67, "least_unscreened_plasma_energy_over_polarisations_eV": 1.25, "polarisation_of_plasmon_and_onset": "in the direction in which the crystal conducts best", "lowest_plasmon_eV": 20.67, "interband_onset_eV": null, "reflectance_percent": {"450 nm": 45, "550 nm": 43, "633 nm": 42, "650 nm": 41}, "permittivity_at_633_nm": {"ε1": 16, "ε2": 11}, "interband_ε2": {"0.5 eV": 10, "0.75 eV": 11, "1 eV": 12, "1.25 eV": 7.4, "1.5 eV": 8.2, "2 eV": 11, "3 eV": 18, "5 eV": 9.6}, "colour_CIELAB": {"L*": 72, "a*": -1, "b*": -2, "C*": 2}, "sunlight_absorbed_by_an_opaque_piece_percent": 57, "daylight_through_a_10_nm_film_percent": 28, "width_of_hyperbolic_range_eV": 0.31, "absorption_of_a_small_sphere_in_water_um2_per_um3": {"400 to 700 nm": 7.1, "700 to 1350 nm": 4.2}, "mean_interband_ε2_from_800_to_2500_nm": 9.6}, "ground_state": {"method": "r²SCAN", "program": "dft", "energy_above_hull_meV_per_atom": 73, "magnetic_order": "none"}, "notes_on_the_results": {"notes": ["The free electrons' plasma energy is 2.67 eV (4.1 along b, 1.8 at 34° from c and 1.2 at 16° from a). The plasmon is given for light polarised in the direction in which the crystal conducts best. That polarisation's ε₁ first rises through zero at 0.83 eV, but with an ε₂ of 12 that is too damped to count as a plasmon. The lowest zero that is sharp, or has little loss, is the plasmon at 20.67 eV.", "Up to 8 eV, the mean ε₂ of the transitions between bands has a local peak of 22 at 3.3 eV. For light polarised in the direction in which the crystal conducts best, the ε₂ of the transitions between bands is already over 1 at 0.3 eV, the lowest energy that is looked at, so no onset is given. A clear window, in which it stays under 1 just above the plasmon, is looked for only where the plasmon lies under 5 eV.", "At 633 nm, depending on the polarisation, the reflectance runs from 40 to 43%, a contrast of 4 points by the unrounded values.", "Between 0.5 and 5 eV, a small sphere of it in water absorbs with its most prominent peak at 1.09 eV, where its cross-section for each volume is 4.7 μm² per μm³ and ε is 3.6 + 15i for the polarisation that absorbs most. By 5 eV that cross-section has risen further, to 48. The sphere's plasmon needs ε₁ near −3.5 and a small ε₂.", "From 0.39 eV to 0.70 eV the crystal is hyperbolic: ε₁ is negative for one polarisation and positive for another, and in both larger in size than ε₂. The loss matters least at 0.56 eV, where ε is −34 + 16i along b and 13 + 8.3i nearly perpendicular to the bc plane. Its lower end is set by the positive ε₁, and just beyond it ε is 9.1 + 9.2i at 17° from a. Its upper end is set by the negative ε₁, and just beyond it ε is −11 + 12i along b."]}, "run_times": {"this_property": ["r²SCAN single point with independent-particle optics (10 atoms, 320 k-points, 160-point k-mesh for the optics, 135 bands, k·p interpolation between the k-points): 43 s on 16 vCPUs (Intel Xeon)."]}}